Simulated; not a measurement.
{"formula": "NaNp2F9", "space_group": "Pnma", "property": "magnetic ordering temperature, exchange couplings and magnons", "method": {"name": "r²SCAN+U (U = 1 eV on Np) fit to collinear orders' energies, with a classical Monte Carlo", "program": "The DFT code and UppASD 6.0.2", "known_error": "Our tests had too few crystals with such spins to give its error."}, "notes": ["These values belong to the calculated collinear order, which may well not be the real one, and another order would have others.", "The couplings are from the energies of collinear orders, with the relaxed crystal held. 13 runs were made, in cells of up to 96 atoms. The k-meshes have 8 to 18 points.", "The Curie–Weiss temperature is much rougher than an ordering temperature, and can have the wrong sign where couplings compete.", "With the same couplings, quantum spins S would have mean-field and Curie–Weiss temperatures (S + 1)/S times as large as these classical ones.", "With a U the couplings and magnons may still be too strong. Classical spins order too low, which can hide that in the temperature.", "The remaining notes are on the crystal's structure and ground state.", "The ground state's moments on neptunium are the spins alone, without the orbital moments that spin–orbit coupling brings. The real moments on neptunium, and their order, may be quite different, or they may vanish.", "With spin–orbit coupling a gap in r²SCAN+U is usually too narrow, so it needn't be nearer the real one than the gap without.", "r²SCAN+U can choose the wrong magnetic order, or give one to a crystal that really has none."], "caution": "Some of these results are doubtful; see the notes after them.", "structure": {"cell": {"a": 8.684, "b": 11.171, "c": 6.87}, "sites": [["Na", "4c", 0.113, 0.25, 0.2131], ["Np", "8d", 0.1672, 0.0486, 0.6688], ["F", "4c", 0.1663, 0.25, 0.6593], ["F", "8d", 0.0044, 0.6048, 0.5783], ["F", "8d", 0.074, 0.5777, 0.2041], ["F", "8d", 0.1994, 0.1026, 0.9855], ["F", "8d", 0.2163, 0.6103, 0.8631]], "relaxed_in": "r²SCAN+U (U = 1 eV on Np)", "starting_structure": "a measured one from the Crystallography Open Database"}, "values": {"curie_temperature_K": null}, "ground_state": {"method": "r²SCAN+U", "program": "dft", "energy_above_hull_meV_per_atom": 0, "magnetic_order": "ferromagnetic", "kind_of_order_is_decided_in_this_method": false}, "notes_on_the_results": {"notes": ["Because of the f moments of Np, none of the figures below is given as a value.", "They are fitted to E = −Σ J e·e over pairs of unit vectors, so a positive J favours parallel spins. There are 7 couplings, out to 6.4 Å, which take in those of longer bonds. Of the couplings, 2 are too small to tell from none, and taken as none. The fit misses the energies by 0.01 meV per spin, where those energies span 1.6 meV per spin. The spins are Np 3.0 μB, by the orders' net moments. Spin–orbit coupling is left out, and the functional describes the f moments of Np badly, so what follows may be far from the truth. One of the orders lies 0.06 meV per spin below the calculated order.", "The chief couplings in meV, each with the first atom's number of such neighbours: Np–Np +0.30 (1 at 3.88 Å), −0.19 (2 at 3.88 Å), +0.22 (2 at 4.48 Å), +0.77 (1 at 4.50 Å), +0.01 (2 at 6.35 Å).", "All of one atom's couplings add up to: Np +1.15 meV.", "Cooled in UppASD, the model ends in a spiral or canted state, 0.11 meV per spin below this order. That gain is 15.6% of the cooled state's energy. In that state the Np–Np pairs at 3.88 Å that are parallel in this order have a mean cosine of −0.38, and the Np–Np pairs at 4.48 Å that are parallel in this order have a mean cosine of +0.72.", "In a classical Monte Carlo (UppASD) the cooled state orders at 1.3 K, against 5.3 K in mean field. That state isn't the collinear order that was calculated. The Curie–Weiss temperature is +4.5 K for these classical spins.", "The remaining notes are on the crystal's structure and ground state.", "The crystal's relaxation moved far from the starting structure.", "The magnetic order is undecided, since the lowest states are too close to rank with confidence.", "The gap depends on the order: in r²SCAN+U and on the same k-points, another state, with opposed spins and no net moment, has a gap that is 0.14 eV wider.", "The ground state's band edges weren't searched for again with spin–orbit coupling, so its gap with that may be too wide."]}, "run_times": {"this_property": ["r²SCAN+U single point, 13 runs (spin-polarised): from 75 s (48 atoms, 18 k-points) to 5.8 min (96 atoms, 8 k-points) on 16 vCPUs (Intel Xeon), summing to 44 min.", "UppASD, classical Heisenberg Monte Carlo temperature scan with the model's ground state (8 spins and 32 couplings per cell, supercells of some thousands of spins): 16 s on 16 vCPUs (Intel Xeon).", "Together these used 12 vCPU-hours."]}}